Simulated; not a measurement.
{"material": "amorphous SiO₂/largely crystalline HfO₂ with an oxide layer of 50% Ca and 50% Dy", "family": "dipole layers between amorphous silica and largely crystalline hafnia", "design": {"dopant": "Ca", "codopant": "Dy", "share": 50}, "added_cations_1e14_per_cm2": {"Ca": 3.63, "Dy": 3.63}, "method": "Learned potentials made this structure. NEP89 quenched the two films, and PET-MAD relaxed them, and then, with every mass set to 25 u, melted the middle of the stack at 5000 K, held it at 3200 K for 4.5 ps, cooled it to 1400 K in 9 ps and then to 100 K, and relaxed it. r²SCAN in our DFT code at 500 eV (PAW, Γ point, dipole correction) then relaxed it for up to 12 steps, towards 0.12 eV/Å. Atoms tagged 0 stayed where the potentials put them, and those tagged 2 moved as one body. The undoped stacks' and crystalline oxides' values were calculated beforehand in our DFT code, with the same PAW files. A threshold shift is the vacuum step of a blank, which is the same stack with a layer of HfO₂, less this stack's. The learned potential is poor for open 4f shells, so it melted Y in place of Dy, and only the DFT relaxation tells the two apart. There Dy is trivalent, with its 4f electrons held in the core, so their levels are left out of the gap.", "check_against_measurements": "This method missed its check: for six elements, differences between mean shifts were 0.32 V off, where 0.25 was allowed and predicting no change gives 0.44. That supports a large change's direction, and not its size. The other quantities are unchecked. No measured shift was compared for Ca. Measured with Dy alone, in other stacks: about −0.25 V from a 1 nm cap, of which an unknown share reached the interface (Van Elshocht et al., Journal of Vacuum Science and Technology B 27, 209, 2009).", "limits": "There is no silicon channel, gate metal or fixed charge, and the layer was put at the interface by hand. The potentials have no explicit long-range electrostatics. PET-MAD's energies favour large dipoles more than r²SCAN's do, so it probably exaggerates differences between layers. The slab's free faces can set its gap. The melt's height is fixed by an assumed volume for each oxide, which the added thickness mostly repeats.", "note": "This is one small glass. Its step scatters from glass to glass by 0.6 to 1.2 V, depending on the layer, so only the mean of many is a prediction. A state's shares are as our DFT code divides it among the atoms, and another division would give other shares.", "caution": "Some of these results are doubtful; see the notes after them.", "zero_of_the_shifts": "The blank only adds HfO₂ to HfO₂, which should shift nothing, yet its vacuum step lies 0.26 ± 0.05 V from that of the stack with no layer, for an unknown cause. So the zero of these shifts is unsure by about that much, and those from the blank were mostly more negative than the measured ones.", "threshold_shift_of_all_cells_V": {"mean": -0.68, "standard_error": 0.082, "cells": 128, "mean_from_the_stack_with_no_layer": -0.415}, "r2SCAN": {"vacuum_step_hafnia_less_silica_eV": -1.605, "slab_gap_eV": 3.654, "highest_filled_state_shares": {"Si": 0.04, "O": 0.94, "Hf": 0.0, "Dy": 0.0, "Ca": 0.01}, "lowest_empty_state_shares": {"Si": 0.0, "O": 0.4, "Hf": 0.6, "Dy": 0.0, "Ca": 0.0}, "threshold_shift_V": -0.021, "largest_force_left_eV_per_angstrom": 0.107, "dopants": {"Ca": {"effective_coordination_number": 4.77, "oxygen_bond_angstrom": 2.354, "share_of_its_oxygens_on_Si": 0.65, "share_of_its_oxygens_on_Hf": 0.55}, "Dy": {"effective_coordination_number": 5.38, "oxygen_bond_angstrom": 2.288, "share_of_its_oxygens_on_Si": 0.68, "share_of_its_oxygens_on_Hf": 0.47}}, "Si_O_Si_bridges": 39, "oxygens_on_one_Si": 18, "O_O_bonds": 0}, "structure_from_the_learned_potentials": {"cell_angstrom": [10.5, 10.5, 29.0], "elements": "Si Si O O Si O O Si O Si Si Si O O O O Si Si O O O O Si O O O O O Si O Si O O O O O Si O Si O Si O O O O O O O O O Si O Si Si Si Si O Si O O O O O Si Si O O O O O O Si O O O O O O Hf O O O O O Hf O O Hf O Hf O O Hf O O O Hf Hf O Hf Hf O O Hf O O O O Hf Hf O Hf Hf Hf O O O O Hf O O O O O O O Hf O Hf Hf O O Hf O O O O Hf Hf Hf O Hf O O O O O Dy O O O O Dy O O Ca Dy Ca O Ca Dy Ca", "tags": "100111101110010111010010101001011010100111000111111010001110000100111010112212212112222221111121121222211212222121211112221111112122212121211122111111111111111111", "positions_angstrom": [[4.849, 4.373, 11.369], [10.06, 7.42, 6.355], [2.42, 7.739, 7.493], [6.195, 7.966, 11.142], [10.462, 1.932, 16.194], [0.61, 3.492, 9.561], [5.842, 6.12, 9.247], [6.4, 3.985, 6.901], [3.832, 7.894, 9.785], [3.912, 8.479, 13.842], [8.494, 0.692, 12.112], [7.18, 6.887, 6.048], [9.618, 8.591, 7.407], [5.78, 10.486, 10.788], [2.889, 2.609, 8.417], [0.823, 9.022, 9.681], [0.583, 3.875, 11.144], [7.026, 4.997, 9.558], [6.654, 5.325, 5.959], [9.609, 4.249, 11.81], [2.307, 5.9, 5.698], [6.117, 7.909, 5.318], [5.11, 7.026, 10.378], [0.992, 3.598, 6.891], [3.937, 4.081, 10.088], [8.722, 7.001, 5.489], [9.901, 6.945, 12.021], [6.251, 1.048, 8.465], [8.091, 9.01, 7.771], [7.9, 5.51, 13.145], [3.432, 8.661, 8.343], [1.826, 0.636, 10.685], [1.89, 0.79, 13.41], [0.709, 1.144, 8.339], [6.358, 4.054, 10.742], [4.889, 4.062, 7.471], [8.883, 5.764, 11.828], [2.571, 5.163, 8.172], [4.986, 8.916, 5.943], [5.164, 9.294, 13.162], [1.421, 10.413, 9.244], [10.057, 0.198, 12.192], [0.806, 8.001, 5.451], [0.138, 6.085, 7.116], [6.625, 2.439, 6.32], [2.969, 4.73, 15.83], [8.072, 1.168, 10.61], [2.534, 8.31, 13.06], [0.774, 2.511, 12.063], [8.221, 5.773, 10.31], [6.159, 9.377, 11.897], [2.778, 10.134, 8.336], [1.041, 0.89, 12.056], [1.266, 2.675, 8.226], [3.678, 4.028, 8.537], [6.469, 0.862, 6.84], [4.345, 3.599, 12.655], [4.231, 3.637, 15.96], [3.674, 2.354, 15.181], [7.447, 4.266, 8.1], [7.717, 10.283, 6.784], [4.834, 8.659, 7.549], [3.55, 8.438, 5.256], [6.965, 0.363, 9.729], [1.484, 5.181, 6.946], [7.299, 7.582, 7.534], [1.681, 4.832, 11.797], [7.762, 9.523, 9.259], [8.092, 1.76, 13.218], [5.354, 0.035, 5.915], [7.605, 9.825, 12.548], [2.321, 7.546, 5.878], [5.016, 1.037, 19.418], [9.045, 1.427, 15.668], [3.693, 4.359, 23.693], [6.138, 7.853, 23.74], [7.777, 0.865, 20.045], [6.458, 6.101, 21.928], [7.575, 0.853, 22.208], [4.753, 3.255, 17.464], [3.737, 6.098, 21.732], [2.575, 0.781, 20.142], [2.564, 7.929, 20.051], [8.992, 9.601, 21.731], [7.576, 4.352, 22.214], [8.946, 7.854, 23.689], [3.692, 0.854, 23.683], [2.326, 7.85, 22.21], [6.133, 0.849, 23.733], [3.409, 6.693, 16.202], [5.221, 6.476, 17.176], [4.666, 6.012, 11.574], [9.216, 9.548, 19.628], [7.536, 6.081, 18.221], [8.94, 0.855, 23.685], [6.008, 0.949, 16.304], [1.219, 7.722, 18.444], [10.24, 6.101, 23.317], [7.087, 8.094, 15.939], [2.327, 4.352, 22.214], [4.991, 9.599, 23.312], [6.457, 2.603, 21.926], [1.212, 9.602, 21.93], [6.617, 4.413, 17.449], [2.58, 2.273, 18.054], [6.137, 4.348, 23.744], [2.781, 6.216, 18.124], [8.985, 2.606, 21.732], [4.989, 6.1, 23.32], [2.323, 0.853, 22.212], [3.736, 2.609, 21.734], [9.027, 6.242, 19.609], [7.578, 7.851, 22.214], [3.896, 2.793, 19.518], [1.208, 6.101, 21.923], [0.152, 9.483, 18.151], [5.249, 4.466, 19.51], [10.311, 7.851, 19.986], [8.982, 2.449, 19.561], [8.944, 4.359, 23.69], [3.74, 9.599, 21.728], [1.206, 2.602, 21.923], [5.266, 9.57, 17.923], [5.127, 7.762, 19.616], [2.62, 4.336, 20.056], [0.056, 5.994, 18.331], [1.282, 0.73, 18.524], [7.792, 7.938, 19.964], [10.239, 9.6, 23.319], [4.063, 6.059, 19.671], [0.888, 7.849, 23.74], [0.882, 0.853, 23.741], [4.988, 2.602, 23.319], [2.698, 9.741, 18.064], [0.887, 4.349, 23.74], [8.464, 4.325, 20.061], [3.696, 7.852, 23.682], [3.986, 9.558, 19.601], [10.238, 2.602, 23.317], [6.588, 7.944, 17.951], [7.461, 2.674, 18.162], [6.592, 0.748, 18.182], [6.462, 9.6, 21.92], [8.986, 6.103, 21.731], [10.294, 0.865, 19.897], [10.351, 2.435, 17.841], [1.659, 7.631, 16.34], [6.653, 6.288, 14.81], [4.486, 7.042, 14.433], [3.588, 9.299, 15.228], [7.921, 4.647, 15.92], [1.143, 0.794, 16.313], [8.811, 3.522, 14.23], [0.387, 3.224, 15.258], [7.885, 9.69, 18.034], [7.445, 10.372, 15.041], [2.417, 3.173, 13.512], [1.323, 9.436, 14.775], [5.544, 4.426, 15.484], [1.401, 4.313, 17.674], [3.855, 0.529, 16.472], [1.382, 7.411, 11.202]]}, "structure_after_r2SCAN": {"cell_angstrom": [10.5, 10.5, 29.0], "elements": "Si Si O O Si O O Si O Si Si Si O O O O Si Si O O O O Si O O O O O Si O Si O O O O O Si O Si O Si O O O O O O O O O Si O Si Si Si Si O Si O O O O O Si Si O O O O O O Si O O O O O O Hf O O O O O Hf O O Hf O Hf O O Hf O O O Hf Hf O Hf Hf O O Hf O O O O Hf Hf O Hf Hf Hf O O O O Hf O O O O O O O Hf O Hf Hf O O Hf O O O O Hf Hf Hf O Hf O O O O O Dy O O O O Dy O O Ca Dy Ca O Ca Dy Ca", "tags": "100111101110010111010010101001011010100111000111111010001110000100111010112212212112222221111121121222211212222121211112221111112122212121211122111111111111111111", "positions_angstrom": [[4.917, 4.428, 11.335], [10.06, 7.42, 6.355], [2.42, 7.739, 7.493], [6.181, 8.061, 11.157], [10.685, 2.228, 15.965], [0.616, 3.525, 9.52], [5.879, 6.196, 9.228], [6.4, 3.985, 6.901], [3.838, 7.922, 9.784], [4.031, 8.643, 13.666], [8.637, 0.741, 12.007], [7.18, 6.887, 6.048], [9.618, 8.591, 7.407], [5.884, 10.63, 10.772], [2.889, 2.609, 8.417], [0.842, 9.059, 9.697], [0.627, 3.929, 11.087], [7.065, 5.07, 9.514], [6.654, 5.325, 5.959], [9.666, 4.36, 11.715], [2.307, 5.9, 5.698], [6.117, 7.909, 5.318], [5.142, 7.087, 10.364], [0.992, 3.598, 6.891], [4.003, 4.085, 10.066], [8.722, 7.001, 5.489], [10.006, 7.039, 11.881], [6.251, 1.048, 8.465], [8.091, 9.01, 7.771], [7.958, 5.657, 12.942], [3.432, 8.661, 8.343], [1.9, 0.708, 10.634], [2.042, 0.934, 13.339], [0.709, 1.144, 8.339], [6.433, 4.147, 10.72], [4.889, 4.062, 7.471], [8.967, 5.89, 11.668], [2.571, 5.163, 8.172], [4.986, 8.916, 5.943], [5.24, 9.574, 13.094], [1.44, 10.438, 9.24], [10.189, 0.23, 12.19], [0.806, 8.001, 5.451], [0.138, 6.085, 7.116], [6.625, 2.439, 6.32], [3.22, 4.998, 15.589], [8.247, 1.194, 10.488], [2.64, 8.504, 12.91], [0.777, 2.571, 12.011], [8.304, 5.866, 10.161], [6.251, 9.506, 11.851], [2.778, 10.134, 8.336], [1.149, 0.973, 12.013], [1.266, 2.675, 8.226], [3.678, 4.028, 8.537], [6.469, 0.862, 6.84], [4.431, 3.661, 12.62], [4.459, 3.882, 15.711], [3.837, 2.57, 15.04], [7.447, 4.266, 8.1], [7.717, 10.283, 6.784], [4.834, 8.659, 7.549], [3.55, 8.438, 5.256], [7.058, 0.417, 9.69], [1.484, 5.181, 6.946], [7.299, 7.582, 7.534], [1.748, 4.869, 11.723], [7.765, 9.518, 9.257], [8.219, 1.832, 13.08], [5.354, 0.035, 5.915], [7.742, 9.877, 12.441], [2.321, 7.546, 5.878], [5.274, 1.318, 19.15], [9.254, 1.727, 15.48], [3.994, 4.655, 23.4], [6.439, 8.15, 23.448], [8.044, 1.144, 19.746], [6.759, 6.398, 21.636], [7.876, 1.15, 21.916], [4.989, 3.559, 17.232], [4.038, 6.395, 21.44], [2.843, 1.043, 19.857], [2.833, 8.226, 19.778], [9.293, 9.897, 21.439], [7.876, 4.649, 21.922], [9.247, 8.15, 23.397], [3.993, 1.151, 23.391], [2.627, 8.147, 21.918], [6.434, 1.145, 23.441], [3.604, 6.994, 15.954], [5.468, 6.736, 16.867], [4.689, 6.056, 11.524], [9.462, 9.85, 19.321], [7.782, 6.376, 17.938], [9.24, 1.152, 23.392], [6.235, 1.214, 16.022], [1.45, 7.981, 18.204], [10.541, 6.398, 23.025], [7.32, 8.355, 15.668], [2.628, 4.649, 21.922], [5.292, 9.896, 23.02], [6.758, 2.9, 21.634], [1.513, 9.898, 21.638], [6.852, 4.69, 17.189], [2.815, 2.567, 17.808], [6.438, 4.645, 23.452], [3.043, 6.521, 17.87], [9.286, 2.903, 21.44], [5.29, 6.396, 23.028], [2.624, 1.15, 21.92], [4.037, 2.906, 21.441], [9.266, 6.524, 19.325], [7.879, 8.147, 21.921], [4.168, 3.081, 19.227], [1.508, 6.397, 21.631], [0.398, 9.753, 17.861], [5.536, 4.76, 19.253], [10.551, 8.147, 19.711], [9.23, 2.748, 19.267], [9.245, 4.655, 23.398], [4.04, 9.895, 21.435], [1.507, 2.898, 21.63], [5.509, 9.858, 17.638], [5.39, 8.049, 19.322], [2.902, 4.634, 19.761], [0.315, 6.233, 18.116], [1.544, 1.013, 18.257], [8.051, 8.247, 19.668], [10.54, 9.897, 23.027], [4.349, 6.343, 19.394], [1.189, 8.146, 23.448], [1.183, 1.15, 23.449], [5.289, 2.898, 23.026], [2.944, 10.017, 17.78], [1.188, 4.646, 23.448], [8.689, 4.615, 19.782], [3.996, 8.149, 23.39], [4.24, 9.845, 19.315], [10.538, 2.898, 23.024], [6.837, 8.224, 17.661], [7.706, 2.951, 17.884], [6.831, 1.043, 17.9], [6.763, 9.896, 21.628], [9.286, 6.4, 21.439], [10.548, 1.161, 19.601], [10.595, 2.774, 17.58], [1.77, 7.796, 16.117], [6.83, 6.519, 14.584], [4.669, 7.204, 14.152], [3.71, 9.302, 15.144], [8.157, 4.914, 15.684], [1.342, 1.076, 16.082], [8.931, 3.685, 14.01], [0.594, 3.479, 14.979], [8.129, 9.991, 17.71], [7.749, 10.585, 14.893], [2.466, 3.308, 13.435], [1.41, 9.599, 14.699], [5.799, 4.61, 15.211], [1.678, 4.6, 17.432], [4.111, 0.692, 16.162], [1.503, 7.46, 11.142]]}, "notes_on_the_results": {"known_limit": "Where our DFT code holds a lanthanide's 4f shell in the core, it uses pslibrary's PAW files with an added f projector. That projector was set by agreement with VASP, so a repeat in VASP isn't wholly independent. "}, "run_times": ["melt and quench of 2 cells with the learned potential PET-MAD, 64 runs (162 atoms): 2,986 to 5,353 s each on 4 vCPUs (AMD EPYC, Intel Xeon).", "r²SCAN relaxation in our DFT code, 128 runs (162 atoms): 137 to 1,012 s each on 16 vCPUs (AMD EPYC, Intel Xeon).", "HSE06 single point in our DFT code, 4 runs (162 atoms): 480 to 729 s each on 16 vCPUs (AMD EPYC)."]}